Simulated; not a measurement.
{"material": "amorphous SiO₂/largely crystalline HfO₂ with an oxide layer of 75% Sr and 25% Ge", "family": "dipole layers between amorphous silica and largely crystalline hafnia", "design": {"dopant": "Ge", "codopant": "Sr", "share": 75}, "added_cations_1e14_per_cm2": {"Ge": 1.81, "Sr": 5.44}, "method": "Learned potentials made this structure. NEP89 quenched the two films, and PET-MAD relaxed them, and then, with every mass set to 25 u, melted the middle of the stack at 5000 K, held it at 3200 K for 4.5 ps, cooled it to 1400 K in 9 ps and then to 100 K, and relaxed it. r²SCAN at 500 eV (PAW, Γ point, dipole correction) then relaxed it for up to 12 steps, towards 0.12 eV/Å. Atoms tagged 0 stayed where the potentials put them, and those tagged 2 moved as one body. The undoped stacks' and crystalline oxides' values were calculated beforehand in the DFT code, with the same PAW files. A threshold shift is the vacuum step of a blank, which is the same stack with a layer of HfO₂, less this stack's.", "check_against_measurements": "This method missed its check: for six elements, differences between mean shifts were 0.32 V off, where 0.25 was allowed and predicting no change gives 0.44. That supports a large change's direction, and not its size. The other quantities are unchecked. No measured shift was compared for Ge. Measured with Sr alone, in other stacks: the most negative of five caps of unknown dose (Kirsch et al., Applied Physics Letters, 2008), whose shifts were 0.25 to 0.6 V in size (Sivasubramani et al., VLSI Symposium 2007).", "limits": "There is no silicon channel, gate metal or fixed charge, and the layer was put at the interface by hand. The potentials have no explicit long-range electrostatics. PET-MAD's energies favour large dipoles more than r²SCAN's do, so it probably exaggerates differences between layers. The slab's free faces can set its gap. The melt's height is fixed by an assumed volume for each oxide, which the added thickness mostly repeats.", "note": "This is one small glass. Its step scatters from glass to glass by 0.6 to 1.2 V, depending on the layer, so only the mean of many is a prediction. A state's shares are as the DFT code divides it among the atoms, and another division would give other shares.", "zero_of_the_shifts": "The blank only adds HfO₂ to HfO₂, which should shift nothing, yet its vacuum step lies 0.26 ± 0.05 V from that of the stack with no layer, for an unknown cause. So the zero of these shifts is unsure by about that much, and those from the blank were mostly more negative than the measured ones.", "threshold_shift_of_all_cells_V": {"mean": -0.923, "standard_error": 0.083, "cells": 128, "mean_from_the_stack_with_no_layer": -0.659}, "r2SCAN": {"vacuum_step_hafnia_less_silica_eV": -0.72, "slab_gap_eV": 4.302, "highest_filled_state_shares": {"O": 0.94, "Si": 0.03, "Hf": 0.0, "Sr": 0.02, "Ge": 0.0}, "lowest_empty_state_shares": {"O": 0.64, "Si": 0.09, "Hf": 0.06, "Sr": 0.17, "Ge": 0.04}, "threshold_shift_V": -0.164, "largest_force_left_eV_per_angstrom": 0.068, "dopants": {"Ge": {"effective_coordination_number": 3.95, "oxygen_bond_angstrom": 1.751, "share_of_its_oxygens_on_Si": 0.0, "share_of_its_oxygens_on_Hf": 0.75}, "Sr": {"effective_coordination_number": 4.81, "oxygen_bond_angstrom": 2.479, "share_of_its_oxygens_on_Si": 0.32, "share_of_its_oxygens_on_Hf": 0.59}}, "Si_O_Si_bridges": 45, "oxygens_on_one_Si": 5, "O_O_bonds": 0}, "structure_from_the_learned_potentials": {"cell_angstrom": [10.5, 10.5, 29.0], "elements": "O Si O O O O Si O O O Si O O Si O O Si Si Si O O Si O O O Si Si O Si O O O Si O O Si Si O O Si O Si O Si O O O O Si Si O O Si O O Si O O Si O O O O O O O Si O O O Si O O O Hf O O O O O Hf O O Hf O O Hf O O O Hf O O O Hf O O O Hf O Hf O O O O O O O O O O O Hf O O Hf Hf Hf O O Hf O O Hf Hf Hf Hf Hf Hf Hf O O O Hf Hf Hf O O O O O O Hf O O Sr Sr Ge O Sr O O O Ge Sr O O O O Sr Sr O", "tags": "010010001011001101110100101100110100100110001000000100100001011101101111112212221112112212212112212111222112122222112122222121222111111121111212111111111111111111", "positions_angstrom": [[7.891, 5.193, 6.345], [9.39, 1.844, 10.347], [6.822, 0.282, 8.075], [1.609, 0.13, 8.026], [1.809, 1.617, 10.316], [0.536, 1.276, 5.904], [8.693, 3.921, 7.009], [8.406, 7.182, 8.046], [5.285, 5.946, 11.934], [0.491, 7.145, 7.939], [8.964, 4.672, 10.102], [7.839, 1.748, 9.886], [2.058, 3.404, 5.395], [9.74, 7.282, 8.985], [9.832, 6.047, 10.071], [7.049, 8.894, 9.948], [4.563, 2.6, 8.284], [3.798, 6.571, 11.677], [2.537, 4.245, 13.368], [7.484, 4.991, 10.672], [5.439, 8.671, 7.778], [9.957, 9.513, 11.442], [3.94, 5.146, 5.257], [1.858, 6.798, 5.666], [2.922, 5.794, 12.768], [4.308, 0.776, 5.955], [6.913, 5.755, 11.969], [0.528, 9.088, 12.506], [6.03, 9.64, 8.929], [7.02, 7.79, 5.872], [5.866, 9.552, 12.236], [3.772, 8.223, 11.792], [7.302, 1.797, 8.341], [9.833, 8.623, 10.002], [4.41, 7.724, 5.511], [0.564, 7.515, 6.342], [7.16, 8.809, 11.56], [9.622, 7.086, 5.715], [4.414, 2.258, 5.206], [3.183, 1.98, 11.098], [9.928, 0.673, 11.295], [1.221, 1.483, 8.828], [6.127, 2.892, 8.382], [3.434, 6.524, 5.992], [7.349, 5.091, 13.336], [3.928, 3.719, 7.329], [5.436, 10.142, 5.598], [4.317, 1.161, 7.547], [8.194, 6.815, 6.466], [3.628, 3.622, 5.74], [8.135, 2.38, 7.057], [0.982, 4.224, 13.575], [0.884, 2.815, 6.324], [3.536, 6.479, 7.602], [10.119, 1.557, 8.942], [1.424, 10.497, 6.404], [8.848, 4.271, 8.57], [2.868, 0.084, 5.667], [5.616, 8.594, 6.162], [9.609, 3.386, 10.894], [0.703, 9.109, 6.085], [7.415, 7.29, 11.974], [3.064, 3.117, 12.23], [4.814, 10.061, 9.898], [10.112, 3.799, 6.236], [4.103, 2.503, 9.852], [3.065, 7.175, 8.949], [1.507, 2.741, 7.841], [2.608, 8.588, 9.211], [8.443, 9.521, 12.207], [4.421, 9.698, 11.43], [3.374, 6.157, 10.156], [3.379, 10.11, 16.263], [6.57, 0.806, 20.091], [10.075, 0.629, 22.264], [8.328, 10.013, 21.977], [10.035, 0.802, 20.037], [6.576, 9.691, 23.789], [8.326, 7.289, 21.785], [8.323, 2.039, 21.778], [10.327, 4.9, 18.425], [7.954, 3.154, 17.836], [9.864, 3.345, 19.714], [4.824, 8.543, 23.366], [10.144, 6.124, 20.183], [8.38, 8.696, 17.978], [1.324, 8.545, 23.37], [1.324, 4.766, 21.98], [6.802, 4.539, 16.158], [4.824, 10.014, 21.974], [8.324, 3.29, 23.364], [8.929, 2.45, 15.193], [8.325, 4.764, 21.978], [8.24, 0.689, 18.127], [8.371, 7.377, 19.616], [3.076, 1.998, 23.733], [3.079, 7.249, 23.742], [6.622, 3.375, 19.938], [6.575, 5.878, 22.268], [3.027, 1.183, 19.978], [9.982, 9.975, 18.278], [4.064, 7.566, 15.264], [4.822, 4.766, 21.978], [6.571, 7.25, 23.737], [6.574, 1.998, 23.731], [3.09, 6.241, 20.072], [4.902, 0.738, 18.176], [4.821, 7.29, 21.782], [1.07, 6.428, 18.016], [4.822, 2.039, 21.778], [10.071, 1.997, 23.736], [1.324, 10.014, 21.977], [3.074, 0.629, 22.262], [1.321, 7.292, 21.787], [10.083, 10.467, 16.154], [8.253, 2.107, 19.624], [8.326, 8.542, 23.368], [0.284, 1.939, 16.153], [3.073, 9.691, 23.79], [1.321, 2.042, 21.78], [4.823, 3.29, 23.363], [10.076, 9.689, 23.793], [10.072, 7.247, 23.746], [1.356, 7.561, 19.658], [10.074, 5.88, 22.271], [1.143, 2.268, 19.706], [1.323, 3.292, 23.366], [6.576, 0.627, 22.262], [3.073, 5.88, 22.27], [6.64, 9.914, 18.298], [1.352, 9.096, 18.115], [1.176, 1.234, 17.94], [6.392, 1.704, 15.582], [6.548, 4.783, 18.39], [4.794, 7.337, 19.643], [4.985, 2.152, 19.615], [6.574, 4.438, 23.791], [6.55, 6.075, 20.126], [6.566, 8.567, 19.754], [4.77, 3.474, 18.128], [3.105, 8.802, 19.951], [10.074, 4.438, 23.794], [3.042, 10.145, 18.467], [3.072, 4.438, 23.793], [8.413, 5.813, 18.266], [1.591, 9.674, 14.537], [3.027, 5.168, 17.382], [7.476, 2.91, 16.144], [3.63, 0.554, 11.886], [5.327, 5.647, 14.636], [4.593, 8.71, 18.024], [6.29, 9.421, 16.214], [3.471, 4.112, 14.714], [4.629, 8.846, 16.22], [7.979, 0.02, 14.774], [0.131, 3.954, 16.658], [10.052, 8.602, 19.838], [5.146, 6.179, 17.981], [1.721, 1.566, 15.013], [4.052, 1.996, 15.916], [9.508, 4.789, 14.454], [1.716, 3.918, 18.931]]}, "structure_after_r2SCAN": {"cell_angstrom": [10.5, 10.5, 29.0], "elements": "O Si O O O O Si O O O Si O O Si O O Si Si Si O O Si O O O Si Si O Si O O O Si O O Si Si O O Si O Si O Si O O O O Si Si O O Si O O Si O O Si O O O O O O O Si O O O Si O O O Hf O O O O O Hf O O Hf O O Hf O O O Hf O O O Hf O O O Hf O Hf O O O O O O O O O O O Hf O O Hf Hf Hf O O Hf O O Hf Hf Hf Hf Hf Hf Hf O O O Hf Hf Hf O O O O O O Hf O O Sr Sr Ge O Sr O O O Ge Sr O O O O Sr Sr O", "tags": "010010001011001101110100101100110100100110001000000100100001011101101111112212221112112212212112212111222112122222112122222121222111111121111212111111111111111111", "positions_angstrom": [[7.891, 5.193, 6.345], [9.388, 1.846, 10.346], [6.822, 0.282, 8.075], [1.609, 0.13, 8.026], [1.815, 1.562, 10.307], [0.536, 1.276, 5.904], [8.693, 3.921, 7.009], [8.406, 7.182, 8.046], [5.254, 5.932, 11.925], [0.491, 7.145, 7.939], [8.948, 4.682, 10.102], [7.839, 1.747, 9.883], [2.058, 3.404, 5.395], [9.74, 7.282, 8.985], [9.819, 6.056, 10.074], [7.025, 8.813, 9.901], [4.563, 2.6, 8.284], [3.771, 6.55, 11.682], [2.444, 4.185, 13.265], [7.467, 4.997, 10.668], [5.439, 8.671, 7.778], [9.96, 9.5, 11.336], [3.94, 5.146, 5.257], [1.858, 6.798, 5.666], [2.858, 5.716, 12.688], [4.308, 0.776, 5.955], [6.87, 5.732, 11.977], [0.542, 8.925, 12.295], [6.03, 9.64, 8.929], [7.02, 7.79, 5.872], [5.89, 9.5, 12.215], [3.759, 8.207, 11.787], [7.302, 1.797, 8.341], [9.798, 8.667, 9.885], [4.41, 7.724, 5.511], [0.564, 7.515, 6.342], [7.162, 8.749, 11.5], [9.622, 7.086, 5.715], [4.414, 2.258, 5.206], [3.189, 1.93, 11.074], [9.941, 0.66, 11.264], [1.221, 1.483, 8.828], [6.127, 2.892, 8.382], [3.434, 6.524, 5.992], [7.268, 5.033, 13.33], [3.928, 3.719, 7.329], [5.436, 10.142, 5.598], [4.317, 1.161, 7.547], [8.194, 6.815, 6.466], [3.628, 3.622, 5.74], [8.135, 2.38, 7.057], [0.888, 4.182, 13.409], [0.884, 2.815, 6.324], [3.536, 6.479, 7.602], [10.12, 1.592, 8.937], [1.424, 10.497, 6.404], [8.848, 4.271, 8.57], [2.868, 0.084, 5.667], [5.616, 8.594, 6.162], [9.579, 3.39, 10.906], [0.703, 9.109, 6.085], [7.404, 7.259, 12.002], [3.042, 3.08, 12.167], [4.83, 10.058, 9.906], [10.112, 3.799, 6.236], [4.1, 2.481, 9.837], [3.081, 7.187, 8.947], [1.507, 2.741, 7.841], [2.636, 8.608, 9.183], [8.455, 9.479, 12.092], [4.429, 9.668, 11.43], [3.388, 6.167, 10.14], [3.123, 9.678, 15.989], [6.309, 0.102, 19.738], [9.78, -0.084, 21.894], [8.033, 9.299, 21.607], [9.746, 0.098, 19.665], [6.281, 8.977, 23.419], [8.031, 6.576, 21.415], [8.028, 1.326, 21.408], [10.021, 4.196, 18.105], [7.716, 2.478, 17.497], [9.571, 2.642, 19.388], [4.53, 7.83, 22.996], [9.846, 5.426, 19.822], [8.092, 7.998, 17.632], [1.029, 7.832, 23.0], [1.029, 4.053, 21.61], [6.518, 3.829, 15.839], [4.529, 9.3, 21.604], [8.029, 2.577, 22.994], [8.673, 1.784, 14.865], [8.03, 4.051, 21.608], [7.957, -0.002, 17.74], [8.076, 6.674, 19.251], [2.781, 1.285, 23.363], [2.784, 6.536, 23.372], [6.347, 2.672, 19.58], [6.28, 5.165, 21.898], [2.743, 0.509, 19.638], [9.694, 9.268, 17.938], [3.668, 7.271, 14.789], [4.527, 4.052, 21.608], [6.276, 6.537, 23.367], [6.279, 1.285, 23.361], [2.812, 5.543, 19.662], [4.653, 0.054, 17.866], [4.526, 6.577, 21.412], [0.738, 5.749, 17.652], [4.527, 1.326, 21.408], [9.776, 1.284, 23.366], [1.029, 9.301, 21.607], [2.779, -0.084, 21.892], [1.026, 6.579, 21.417], [9.842, 9.767, 15.837], [7.971, 1.403, 19.266], [8.031, 7.829, 22.998], [0.025, 1.243, 15.846], [2.778, 8.978, 23.42], [1.026, 1.328, 21.41], [4.528, 2.577, 22.993], [9.781, 8.976, 23.423], [9.777, 6.534, 23.376], [1.072, 6.875, 19.287], [9.779, 5.167, 21.901], [0.851, 1.582, 19.365], [1.028, 2.579, 22.996], [6.281, -0.086, 21.892], [2.778, 5.167, 21.9], [6.357, 9.238, 17.98], [1.075, 8.408, 17.732], [0.937, 0.544, 17.61], [6.11, 1.04, 15.258], [6.251, 4.082, 18.036], [4.497, 6.66, 19.253], [4.704, 1.468, 19.267], [6.279, 3.725, 23.421], [6.235, 5.369, 19.743], [6.26, 7.862, 19.398], [4.476, 2.808, 17.796], [2.809, 8.124, 19.595], [9.779, 3.724, 23.424], [2.73, 9.514, 18.134], [2.778, 3.725, 23.423], [8.122, 5.126, 17.901], [1.372, 8.891, 14.453], [2.714, 4.491, 17.099], [7.217, 2.223, 15.812], [3.681, 0.546, 11.881], [5.234, 5.418, 14.68], [4.254, 8.051, 17.644], [6.037, 8.747, 15.894], [3.31, 3.919, 14.628], [4.328, 8.388, 15.876], [7.73, -0.622, 14.56], [-0.109, 3.244, 16.353], [9.768, 7.9, 19.481], [4.901, 5.534, 17.534], [1.447, 0.984, 14.684], [3.787, 1.535, 15.453], [9.322, 4.16, 14.264], [1.41, 3.248, 18.64]]}, "run_times": ["melt and quench of 2 cells with the learned potential PET-MAD, 64 runs (162 atoms): 2,434 to 6,188 s each on 4 vCPUs (AMD EPYC, Intel Xeon).", "r²SCAN relaxation, 128 runs (162 atoms): 106 to 1,242 s each on 16 vCPUs (AMD EPYC, Intel Xeon).", "HSE06 single point, 4 runs (162 atoms): 413 to 866 s each on 16 vCPUs (AMD EPYC, Intel Xeon)."]}